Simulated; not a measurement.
{"series": "Mo(PhEt)2* + O* → Mo(cyclo[C(CHCH3)CHCHCHCHCH])(PhEt)* + OH* (PhEt is ethylbenzene, C8H10) on Mo(321)", "what_changes": "the layer that covers the face", "about": "These values are gathered from the members' own records, and the series may have further members that aren't given here. A pair of members is compared in the methods that have both. The methods disagree on it if two put it in opposite orders, each by more than any stated margin, and it's otherwise too close to tell if one is within that margin. Signs are counted likewise. A percentage is null where the mean size is within the margin. Agreement between methods doesn't show that they're right.", "quantities": [{"quantity": "the top above the reactants, in eV", "methods_and_checks": ["Plane-wave PAW DFT. rev-vdW-DF2 made the structures and vibrations, from starts that learned potentials proposed, and r²SCAN+rVV10, optB88-vdW and RPBE are single points on those structures. optB88-vdW is close kin to rev-vdW-DF2, so their agreement shows little. RPBE has no dispersion, so it binds large fragments too weakly, to the slab and to each other. A star marks what is adsorbed. Energies are electronic, with no zero-point energy unless they say so. PET-MAD ran with D3 dispersion. A covered cell keeps its whole layer, and no barrier to getting through that is counted. Against 15 barriers of small molecules on Ru, Rh, Ir and NiAl, derived from measurements (three are those of functionals that match molecular beams, one of them RPBE), the mean absolute error was 0.41 eV (46% of the mean size) in rev-vdW-DF2, 0.50 (55%) in r²SCAN+rVV10, 0.35 (39%) in optB88-vdW and 0.16 (18%) in RPBE. On average rev-vdW-DF2 put the 7 from the gas 0.56 eV (77%) too low, the 5 splittings on the surface 0.29 eV (31%) too low and the 3 recombinations 0.28 eV (22%) too high. In rev-vdW-DF2, 29 differences between them of over 0.2 eV (0.87 on average) were 58% off, and 86% had the right sign. So rev-vdW-DF2 missed our pass mark (0.2 eV and 25%, with differences under 50% off and 85% right in sign). RPBE met it. Trends between faces are barely tested. No measured case had a halogen, a precursor or a large ligand, or was on Mo or a silicide. That check is of clean faces. Among spectators only two values were checked, water's binding among O on Ru and CO's barrier to burning among O on Rh (with 0.44 of a layer, against the measured 0.5), and the mean absolute error was 0.18 eV (20% of the mean size) in rev-vdW-DF2, 0.33 (37%) in r²SCAN+rVV10, 0.18 (21%) in optB88-vdW and 0.27 (30%) in RPBE. These are too few for a pass."], "members": [{"member": "none", "rev-vdW-DF2": 1.41, "r²SCAN+rVV10": 1.45, "optB88-vdW": 1.4, "RPBE": 1.76}, {"member": "O*, 13 in the cell, or 7.8 a nm²", "note": "On the lowest proposed path DFT couldn't converge this step's saddle, so the barrier is only an estimate, which may be too high or too low. Its own record lists doubts. ", "r²SCAN+rVV10": 2.08, "optB88-vdW": 1.83, "RPBE": 2.04}]}]}